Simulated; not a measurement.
{"formula": "In6Ga", "space_group": "C2/m", "property": "orbital make-up of the electronic states", "method": {"name": "r²SCAN, with Löwdin's projections of the states", "program": "our DFT code", "known_error": "In our tests on 61 crystals, our DFT code and VASP agreed within 0.05 eV on a centre and 1 point on a share nine times in ten, but another choice of orbitals often changes a share by 10 to 60% of itself, and typically moves a centre by 0.1 eV, or by 0.3 for an early metal's d and 0.7 for a metal's p."}, "notes": ["Our DFT code projects the states on free atoms' orbitals, made orthogonal by Löwdin's method, and our own script averages over energy, so counts and shares are approximate.", "A shell's centre is the mean energy of the middle 80% of its filled states, over all its element's atoms, and its marks are the means around their 10% and 90% points. Its count includes its share of the bonds, so a formally empty shell has one too.", "Energies are from the Fermi level, and states are counted down to −17 eV. A shell may have gaps between its marks, so its centre is a mean and needn't be a level. Weight in a distant band can pull a mark far out, and the centre too.", "Densities of states are of both spins, and are converged to about 5%, except beside narrow peaks and in dips. Those at the Fermi level are averaged over about 0.1 eV, so beside a steep edge they take in its tail.", "The rest of the states lies in shells that aren't named, such as most elements' outer s, or in no orbital, as between the atoms.", "These states are calculated without spin–orbit coupling, which would split In 5p."], "caution": "The crystal's structure or ground state is in some doubt; see the notes after the results.", "values": {"filled_shells": {"In 5s": {"electrons_per_atom": 1.2, "centre_eV": -4.78, "lower_mark_eV": -8.5, "upper_mark_eV": -1.2}, "In 5p": {"electrons_per_atom": 1.7, "centre_eV": -3.42, "lower_mark_eV": -7.9, "upper_mark_eV": -0.5}, "Ga 4s": {"electrons_per_atom": 1.3, "centre_eV": -5.5, "lower_mark_eV": -8.9, "upper_mark_eV": -1.4}, "Ga 4p": {"electrons_per_atom": 1.9, "centre_eV": -3.3, "lower_mark_eV": -7.5, "upper_mark_eV": -0.5}}, "states_at_the_fermi_level_per_eV_per_atom": 0.46, "mean_states_per_eV_per_atom_in_ranges_from_the_fermi_level": {"−1.5 to 0 eV": 0.45, "−0.3 to 0 eV": 0.47, "0 to 0.3 eV": 0.45, "0 to 1.5 eV": 0.43}, "shares_at_the_fermi_level_percent": {"In 5p": 66, "In 5s": 18, "Ga 4p": 11, "Ga 4s": 3, "the rest": 2}, "states_at_the_fermi_level_per_eV_per_atom_of_its_element": {"In 5s": 0.098, "In 5p": 0.35, "Ga 4s": 0.081, "Ga 4p": 0.37}}, "structure": {"cell": {"a": 10.078, "b": 5.559, "c": 8.967, "beta": 134.44}, "sites": [["In", "4i", 0.1386, 0, 0.4049], ["In", "4i", 0.2901, 0, 0.8459], ["In", "4i", 0.4125, 0, 0.2742], ["Ga", "2a", 0, 0, 0]], "relaxed_in": "r²SCAN", "starting_structure": "a calculated one from the Alexandria database"}, "ground_state": {"method": "r²SCAN", "program": "our DFT code", "energy_above_hull_meV_per_atom": 43, "magnetic_order": "none"}, "notes_on_the_results": {"notes": ["Within 1.5 eV of the Fermi level the density of states, per eV and atom and averaged over about 0.1 eV, is highest (0.48) at −0.75 eV. Within 1.5 eV of the Fermi level it is lowest (0.41) at +0.90 eV.", "The remaining notes are on the crystal's structure and ground state.", "The crystal's relaxation moved far from the starting structure."]}, "run_times": {"this_property": ["Our DFT code, r²SCAN single point with density of states (7 atoms, 8×8×8 k-mesh, 15×15×15 k-mesh for the density of states): 50 s on 16 vCPUs (AMD EPYC)."]}}